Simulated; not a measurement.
{"formula": "V3GaC", "space_group": "Cmcm", "property": "orbital make-up of the electronic states", "method": {"name": "r²SCAN, with Löwdin's projections of the states", "program": "our DFT code", "known_error": "In our tests on 61 crystals, our DFT code and VASP agreed within 0.05 eV on a centre and 1 point on a share nine times in ten, but another choice of orbitals often changes a share by 10 to 60% of itself, and typically moves a centre by 0.1 eV, or by 0.3 for an early metal's d and 0.7 for a metal's p."}, "notes": ["Our DFT code projects the states on free atoms' orbitals, made orthogonal by Löwdin's method, and our own script averages over energy, so counts and shares are approximate.", "A shell's centre is the mean energy of the middle 80% of its filled states, over all its element's atoms, and its marks are the means around their 10% and 90% points. Its count includes its share of the bonds, so a formally empty shell has one too.", "Energies are from the Fermi level, and states are counted down to −17 eV. A shell may have gaps between its marks, so its centre is a mean and needn't be a level. Weight in a distant band can pull a mark far out, and the centre too.", "Densities of states are of both spins, and are converged to about 5%, except beside narrow peaks and in dips. Those at the Fermi level are averaged over about 0.1 eV, so beside a steep edge they take in its tail.", "The rest of the states lies in shells that aren't named, such as most elements' outer s, or in no orbital, as between the atoms. Most metals' empty p shells aren't projected on, so their neighbours' counts and shares take in part of that weight."], "values": {"filled_shells": {"V 3d": {"electrons_per_atom": 3.9, "centre_eV": -2.17, "lower_mark_eV": -5.6, "upper_mark_eV": -0.4}, "Ga 4s": {"electrons_per_atom": 1.2, "centre_eV": -7.22, "lower_mark_eV": -8.7, "upper_mark_eV": -4.0}, "Ga 4p": {"electrons_per_atom": 2.6, "centre_eV": -3.0, "lower_mark_eV": -6.5, "upper_mark_eV": -1.4}, "C 2p": {"electrons_per_atom": 3.3, "centre_eV": -4.52, "lower_mark_eV": -5.9, "upper_mark_eV": -3.0}}, "states_at_the_fermi_level_per_eV_per_atom": 0.54, "mean_states_per_eV_per_atom_in_ranges_from_the_fermi_level": {"−1.5 to 0 eV": 0.66, "−0.3 to 0 eV": 0.6, "0 to 0.3 eV": 0.62, "0 to 1.5 eV": 0.94}, "shares_at_the_fermi_level_percent": {"V 3d": 91, "Ga 4p": 4, "C 2p": 2, "the rest": 3}, "states_at_the_fermi_level_per_eV_per_atom_of_its_element": {"V 3d": 0.82, "Ga 4s": 0.011, "Ga 4p": 0.1, "C 2p": 0.042}}, "structure": {"cell": {"a": 2.971, "b": 10.171, "c": 7.938}, "sites": [["V", "4c", 0, 0.0395, 0.25], ["V", "8f", 0, 0.3719, 0.041], ["Ga", "4c", 0, 0.7456, 0.25], ["C", "4a", 0, 0, 0]], "relaxed_in": "r²SCAN", "starting_structure": "a calculated one from the Alexandria database"}, "ground_state": {"method": "r²SCAN", "program": "our DFT code", "energy_above_hull_meV_per_atom": 15, "magnetic_order": "none"}, "notes_on_the_results": {"notes": ["Within 1.5 eV of the Fermi level the density of states, per eV and atom and averaged over about 0.1 eV, is highest (1.18) at +1.10 eV. Within 1.5 eV of the Fermi level it is lowest (0.54) at the Fermi level."]}, "run_times": {"this_property": ["Our DFT code, r²SCAN single point with density of states (10 atoms, 720 k-points, 4,761-point k-mesh for the density of states): 27 s on 16 vCPUs (AMD EPYC)."]}}